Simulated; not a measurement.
{"formula": "ZnAlBS4", "space_group": "I-4", "property": "refractive index and optical absorption", "method": {"name": "r²SCAN by independent particles, moved to HSE06's gap, without excitons, local fields, phonons or spin–orbit coupling", "program": "dft", "known_error": "In our tests on 54 crystals with direct gaps over 1.2 eV, it missed the refractive index measured below the gap by 3% on average, while Abbe numbers were about a quarter too high, and absorption near the edge was often only half the measured."}, "notes": ["The remaining notes are on the crystal's structure and ground state.", "The gap in r²SCAN is typically 20 to 30% too narrow, by our tests."], "structure": {"cell": {"a": 5.352, "c": 9.155}, "sites": [["Zn", "2a", 0, 0, 0], ["Al", "2b", 0, 0, 0.5], ["B", "2c", 0, 0.5, 0.25], ["S", "8g", 0.213, 0.2765, 0.36]], "relaxed_in": "r²SCAN", "starting_structure": "a calculated one, made by putting other elements into a structure from the Materials Project or the Crystallography Open Database and relaxing it with the learned potential PET-OMat"}, "values": {"refractive_index_at_long_wavelengths": 2.27, "electronic_permittivity": 5.15, "refractive_index_at_589_nm": 2.35, "refractive_index_at_589_nm_by_polarisation": {"across c": 2.35, "along c": 2.34}, "birefringence_at_long_wavelengths": 0.009, "birefringence_at_589_nm": 0.007, "abbe_number": 24, "onset_of_direct_absorption_at_1_per_μm_eV": 4.49, "onset_above_band_gap_eV": 0.41, "onset_of_direct_absorption_at_10_per_μm_eV": 4.84, "direct_absorption_at_589_nm_per_μm": 0, "efficiency_of_an_ideal_solar_cell_0.5_μm_thick_by_direct_absorption_percent": 0.0}, "ground_state": {"method": "r²SCAN", "program": "dft", "energy_above_hull_meV_per_atom": 28, "magnetic_order": "none"}, "notes_on_the_results": {"notes": ["Every transition is moved up by 0.59 eV, which makes the least direct gap 4.11 eV, as in HSE06. The band gap in HSE06 is 4.08 eV, and without phonons nothing is absorbed between the two.", "The transition across r²SCAN's least direct gap, at Γ, is forbidden or nearly so: its Kane energy 2|p|²/m is under 0.01 eV. The first transition at that point whose mean Kane energy is 1 eV or more lies 0.30 eV higher.", "Direct absorption that is under 1 per μm, but can still matter in a thick piece, begins at the least direct gap of 4.11 eV.", "Some polarisation reaches 1 per μm at 4.44 eV, and at 4.59 eV all of them do, a spread of 0.16 eV. By axis, it is first reached at 4.59 eV across c and 4.44 eV along c.", "Up to 11 eV, the mean ε₂, smoothed, has a peak of 13 at 6.8 eV.", "The onsets share the error of HSE06's gap. In our tests on crystals other than halides to which it gave 4 to 6 eV, HSE06 missed 14 measured band gaps by 0.4 eV on average, nearly always too narrow, and 28 edges of absorption by as much, either way."]}, "run_times": {"this_property": ["HSE06 single point with band energies (7 atoms, 4×4×4 k-mesh, bands at 2 k-points): 15 s on 16 vCPUs (AMD EPYC).", "r²SCAN single point with independent-particle optics, 2 runs (7 atoms, 128 k-points): 8 s (1 k-point for the optics, 15 empty bands) and 33 s (27 empty bands) on 4 vCPUs (AMD EPYC).", "Together these used 6.7 vCPU-minutes."]}}